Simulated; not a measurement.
{"formula": "Sc2Rh3Si5", "space_group": "C2/c", "property": "plasma frequency and Fermi velocity", "method": {"name": "r²SCAN", "program": "The DFT code and BoltzTraP2 26.3.1", "known_error": "In our tests on 28 metals, its plasma frequencies missed the measured ones by 13% in the median and were mostly too high, most of all in the magnets Fe and FeSn, at 1.7 and 2.6 times the measured."}, "notes": ["BoltzTraP2 interpolated the bands from 11642 irreducible k-points. The sums over the Fermi surface are at 300 K, without spin–orbit coupling. The plasma frequency is Drude's, unscreened. All electrons are taken to have one mean free path λ, which isn't calculated. Correlations that make electrons heavier are left out."], "values": {"plasma_frequency_eV": 2.11, "rms_fermi_velocity_1e5_m_per_s": 2.78, "resistivity_times_mean_free_path_1e-16_ohm_m2": 35.5, "lowest_plasma_frequency_eV": 1.9, "highest_plasma_frequency_eV": 2.33, "resistivity_times_mean_free_path_along_best_axis_1e-16_ohm_m2": 28.7, "resistivity_times_mean_free_path_along_worst_axis_1e-16_ohm_m2": 44.5}, "structure": {"cell": {"a": 10.795, "b": 11.608, "c": 5.526, "beta": 117.29}, "sites": [["Sc", "8f", 0.2309, 0.137, 0.2378], ["Rh", "4e", 0, 0.5016, 0.25], ["Rh", "8f", 0.0999, 0.1408, 0.6287], ["Si", "4e", 0, 0.0147, 0.25], ["Si", "4e", 0, 0.2764, 0.25], ["Si", "4e", 0, 0.7073, 0.25], ["Si", "8f", 0.1659, 0.3974, 0.1635]], "relaxed_in": "r²SCAN", "starting_structure": "a calculated one from the Open Quantum Materials Database"}, "ground_state": {"method": "r²SCAN", "program": "dft", "energy_above_hull_meV_per_atom": 12, "magnetic_order": "none"}, "notes_on_the_results": {"notes": ["The plasma frequency is 2.33 eV along b, 2.09 at 19° from the normal to the ab plane and 1.90 at 19° from a, with a root mean square of 2.11. On their own k-mesh, these sums have 0.34 states per eV and atom at the Fermi level.", "The resistivity times λ is 28.7 × 10⁻¹⁶ Ω m² along b, 36.7 at 2° from c and 44.5 at 2° from the normal to the bc plane, with a harmonic mean of 35.5."]}, "run_times": {"this_property": ["r²SCAN single point with band energies, 26 runs (20 atoms, 168 k-points): from 15 s (bands at 73 k-points) to 75 s (bands at 1,012 k-points) on 16 vCPUs (AMD EPYC), summing to 24 min.", "BoltzTraP2, band interpolation and Boltzmann transport, 4 runs (20 atoms, 6 bands): from 2 s (73 irreducible k-points) to 10 s (1,455 irreducible k-points) on 4 vCPUs (AMD EPYC), summing to 18 s.", "BoltzTraP2, band interpolation and Boltzmann transport, 2 runs (20 atoms, 6 bands): 49 s (4,048 irreducible k-points) and 9.9 min (11,642 irreducible k-points) on 32 vCPUs (AMD EPYC).", "Together these used 12 vCPU-hours."]}}